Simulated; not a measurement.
{"formula": "LiBiCoF6", "space_group": "P-31c", "property": "effective masses", "method": {"name": "r²SCAN+U without spin–orbit coupling or phonons, as the bare bands' conductivity masses, averaged over each edge's carriers at 300 K", "program": "The DFT code and BoltzTraP2 26.3.1"}, "notes": ["A carrier's mass is the harmonic mean over directions.", "The distance to the next band is the least at one k-point, among the states within 0.1 eV of the edge.", "The masses are averaged over magnetic domains.", "Spin–orbit coupling on its heavy atoms can change the masses markedly.", "The moments are held in their order, which a real crystal may have lost at 300 K. Another order, even of nearly the same energy, can halve or double a heavy mass.", "Values are capped at 50 mₑ. A heavier mass is only rough, and the interpolation's noise can make it far too light.", "These masses can depend strongly on the U, and with the same U two codes differed by a quarter in one of our tests. Real carriers in such a crystal may hop as small polarons, which are left out.", "The remaining notes are on the crystal's structure and ground state.", "In our tests on five chlorides and bromides, the gap in r²SCAN with a U was up to 1.5 eV too narrow. We have tested no fluoride, whose gap may be several eV too narrow.", "With spin–orbit coupling a gap in r²SCAN+U is usually too narrow, so it needn't be nearer the real one than the gap without.", "r²SCAN+U can choose the wrong magnetic order, or give one to a crystal that really has none."], "caution": "Some of these results are doubtful; see the notes after them.", "structure": {"cell": {"a": 5.22, "c": 9.877}, "sites": [["Li", "2c", "1/3", "2/3", 0.25], ["Bi", "2b", 0, 0, 0], ["Co", "2d", "2/3", "1/3", 0.25], ["F", "12i", -0.0025, 0.3506, 0.6374]], "relaxed_in": "r²SCAN+U (U = 2.3 eV on Co)", "starting_structure": "a calculated one from the Alexandria database"}, "values": {"electron_mass_mₑ": "over 50", "electron_masses_by_direction_mₑ": {"in the ab plane": "over 50", "along c": "over 50"}, "electron_density_of_states_mass_mₑ": 28, "effective_density_of_conduction_states_at_300_K_per_cm3": 3.7e+21, "distance_to_the_next_conduction_band_of_its_spin_eV": 0.0, "hole_mass_mₑ": 13, "hole_masses_by_direction_mₑ": {"in the ab plane": 18, "along c": 8.9}, "hole_density_of_states_mass_mₑ": 12, "effective_density_of_valence_states_at_300_K_per_cm3": 1.1e+21, "distance_to_the_next_valence_band_of_its_spin_eV": 0.0}, "ground_state": {"method": "r²SCAN+U", "program": "dft", "energy_above_hull_meV_per_atom": 28, "magnetic_order": "antiferromagnetic"}, "notes_on_the_results": {"notes": ["Electrons: 130 mₑ in the ab plane and 220 along c, with a harmonic mean of 150. Their density-of-states mass, with all bands and valleys, is 28.1 mₑ. Two bands of one spin meet at the edge, to within 5 meV.", "The magnetic cell is twice as large as the crystal's primitive cell. That folds the bands, so the next band can be the same one, brought from another wavevector.", "The remaining notes are on the crystal's structure and ground state.", "The ground state's band edges weren't searched for again with spin–orbit coupling, so its gap with that may be too wide."], "on_the_method": {"known_error": "We have no test on magnets or on bands as narrow as its electrons' and holes', whose masses depend strongly on the functional and the U, and whose real carriers often hop as small polarons."}}, "run_times": {"this_property": ["r²SCAN+U single point with band energies, 6 runs (36 atoms, 96 k-points, spin-polarised): from 29 s (bands at 2 k-points) to 5.7 min (bands at 320 k-points) on 16 vCPUs, summing to 17 min.", "BoltzTraP2, band interpolation and Boltzmann transport (36 atoms, 16 bands, 242 irreducible k-points): 6 s on 4 vCPUs (AMD EPYC).", "Together these used 4.5 vCPU-hours."]}}